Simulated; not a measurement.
{"formula": "V2O3(OH)2", "space_group": "C2/m", "property": "lattice thermal conductivity", "of": {"temperature_K": 300}, "method": {"name": "the phonons' Boltzmann equation by relaxation times, with three-phonon and isotope scattering but none by spins, and wave-like tunnelling between branches, on forces from r²SCAN+U+rVV10", "program": "The DFT code and phono3py 4.13, with our own scripts for the force constants", "known_error": "In our tests near 300 K, some in PBEsol, crystals that were too anharmonic for this method or had imaginary modes came out at 0.3 to 4 times the measured value."}, "notes": ["The crystal is taken as perfectly ordered, and any mixing of its elements on one kind of site, as in a solid solution, would usually lower the conductivity, and greatly if their masses differ widely.", "The forces are those of the ferromagnetic state that was calculated, at 0 K. Heat that the spins carry is left out, and so is their scattering of phonons. That scattering would lower the lattice's part, above all where the spins are disordered. In our test at 300 K, MnF₂, MnO and MnTe, and NiO and Fe₂O₃ with a U, came out at 0.7 to 1.4 times their measured conductivities, but Cr₂O₃ at 3.4 times.", "Hydrogen's zero-point motion is large, and its effect on the force constants is left out. An element's sites are numbered in the order in which the structure lists them.", "Wavevectors q are in the reciprocal axes of the conventional cell.", "The remaining notes are on the crystal's structure and ground state.", "r²SCAN+U+rVV10 can choose the wrong magnetic order, or give one to a crystal that really has none.", "A U can give moments to a compound with one d electron that really has none, as it does the metal SrVO₃, and VO₂, whose ions really pair."], "caution": "Some of these results are doubtful; see the notes after them.", "values": {"conductivity_W_per_m_K": null}, "structure": {"cell": {"a": 11.591, "b": 2.995, "c": 4.919, "beta": 92.39}, "sites": [["V", "4i", 0.1441, 0, 0.8905], ["O", "2a", 0, 0, 0], ["O", "4i", 0.3116, 0, 0.8629], ["O", "4i", 0.3698, 0, 0.3604], ["H", "4i", 0.3558, 0, 0.5601]], "relaxed_in": "r²SCAN+U+rVV10 (U = 1 eV on V)", "starting_structure": "a calculated one from the Materials Project"}, "ground_state": {"method": "r²SCAN+U+rVV10", "program": "dft", "energy_above_hull_meV_per_atom": 46, "magnetic_order": "ferromagnetic", "kind_of_order_is_decided_in_this_method": false}, "notes_on_the_results": {"notes": ["The conductivity isn't settled, since the fitted force constants give imaginary phonons, among them a long sound wave of 16i cm⁻¹ at q = (0, 1/15, 0) (in the Brillouin zone of C2/m), moving the atoms mostly along c, with 55% of its kinetic energy on V and 44% on O (18% on O3 and 17% on O2), so the crystal may be unstable at 0 K in this method, though the error from the fit or the k-points can be as large in a soft mode.", "With the imaginary modes simply left out, phono3py gives 12 W/(m K) at 300 K, as a mean over directions, with principal values from 4.1 to 21. That is by relaxation times and tunnelling, and without four-phonon scattering. It may be far off, and counts as no value. In our test in DFT, five real crystals with modes of up to 110i cm⁻¹ came out at 0.3 to 1.9 times their measured conductivities.", "A separate calculation of its harmonic spectrum, by frozen waves, found no imaginary mode at its own wavevectors.", "The remaining notes are on the crystal's structure and ground state.", "The magnetic order is undecided, since the lowest states are too close to rank with confidence.", "The gap depends on the order: in r²SCAN+U+rVV10 and on the same k-points, another state, with opposed spins and no net moment, has a gap that is 0.11 eV wider."]}, "run_times": {"this_property": ["Drawing of randomly displaced supercells: 3 s on 4 vCPUs (AMD EPYC).", "r²SCAN+U+rVV10 single point, 162 runs (spin-polarised): from 8 s (27 atoms, 24 k-points) to 40 s (45 atoms, 36 k-points) on 16 vCPUs (AMD EPYC), summing to 52 min.", "PBEsol+U single point, 5 runs (9 atoms, spin-polarised): from 5 s (60 k-points, light settings) to 16 s (480 k-points) on 4 vCPUs (AMD EPYC), summing to 43 s.", "PBEsol+U search for the lowest filling of the orbitals, 2 runs (9 atoms, 36 k-points, spin-polarised, light settings): 4 to 10 s each on 4 vCPUs (AMD EPYC).", "PBEsol+U relaxation, 2 runs (9 atoms, spin-polarised): 12 s (480 k-points, 2 steps) and 15 s (240 k-points, 9 steps) on 16 vCPUs (AMD EPYC).", "PBEsol+U single point with band energies (9 atoms, 480 k-points, bands at 355 k-points, spin-polarised): 10 s on 16 vCPUs (AMD EPYC).", "PBEsol+U single point with band energies (9 atoms, 480 k-points, bands at 47 k-points, spin-polarised): 20 s on 4 vCPUs (AMD EPYC).", "PBEsol+U DFPT permittivity and Born charges with their ground state (9 atoms, 288 k-points, further k-points of its own for the field's response, spin-polarised): 27 s on 16 vCPUs (AMD EPYC).", "phono3py, harmonic phonons, after a fit of force constants to given forces (9 atoms, 1,350 q-points): 63 s on 16 vCPUs (AMD EPYC).", "phono3py, phonon Boltzmann transport by relaxation times with three-phonon scattering, after a fit of force constants to given forces (9 atoms, 1,350 q-points): 6.8 min on 16 vCPUs (AMD EPYC).", "Together these used 16 vCPU-hours."]}}